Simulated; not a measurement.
{"formula": "Ca2Au3Ga4Ge", "space_group": "P-4m2", "property": "orbital make-up of the electronic states", "method": {"name": "r²SCAN, with Löwdin's projections of the states", "program": "our DFT code", "known_error": "In our tests on 61 crystals, our DFT code and VASP agreed within 0.05 eV on a centre and 1 point on a share nine times in ten, but another choice of orbitals often changes a share by 10 to 60% of itself, and typically moves a centre by 0.1 eV, or by 0.3 for an early metal's d and 0.7 for a metal's p."}, "notes": ["Our DFT code projects the states on free atoms' orbitals, made orthogonal by Löwdin's method, and our own script averages over energy, so counts and shares are approximate.", "A shell's centre is the mean energy of the middle 80% of its filled states, over all its element's atoms, and its marks are the means around their 10% and 90% points. Its count includes its share of the bonds, so a formally empty shell has one too.", "Energies are from the Fermi level, and states are counted down to −12 eV, or −17 for Ga 4s, Ga 4p, Ge 4s and Ge 4p. A shell may have gaps between its marks, so its centre is a mean and needn't be a level. Weight in a distant band can pull a mark far out, and the centre too.", "Densities of states are of both spins, and are converged to about 5%, except beside narrow peaks and in dips. Those at the Fermi level are averaged over about 0.1 eV, so beside a steep edge they take in its tail.", "The rest of the states lies in shells that aren't named, such as most elements' outer s, or in no orbital, as between the atoms. Most metals' empty p shells aren't projected on, so their neighbours' counts and shares take in part of that weight.", "The empty d shell of Ca is projected on for the shares, and not for the counts.", "The d shell of Ca is wide enough to take in part of the neighbours' states, so its weight at the Fermi level can be too high.", "These states are calculated without spin–orbit coupling, which would split Au 5d."], "values": {"filled_shells": {"Au 5d": {"electrons_per_atom": 9.6, "centre_eV": -5.29, "lower_mark_eV": -6.4, "upper_mark_eV": -3.9}, "Ga 4s": {"electrons_per_atom": 1.3, "centre_eV": -6.5, "lower_mark_eV": -9.9, "upper_mark_eV": -1.7}, "Ga 4p": {"electrons_per_atom": 2.5, "centre_eV": -3.36, "lower_mark_eV": -7.8, "upper_mark_eV": -0.5}, "Ge 4s": {"electrons_per_atom": 1.4, "centre_eV": -8.47, "lower_mark_eV": -11.2, "upper_mark_eV": -2.5}, "Ge 4p": {"electrons_per_atom": 2.9, "centre_eV": -3.81, "lower_mark_eV": -8.1, "upper_mark_eV": -0.9}}, "states_at_the_fermi_level_per_eV_per_atom": 0.36, "mean_states_per_eV_per_atom_in_ranges_from_the_fermi_level": {"−1.5 to 0 eV": 0.38, "−0.3 to 0 eV": 0.37, "0 to 0.3 eV": 0.36, "0 to 1.5 eV": 0.3}, "shares_at_the_fermi_level_percent": {"Ga 4p": 46, "Ca 3d": 18, "Au 5d": 8, "Ge 4p": 7, "Ga 4s": 6, "Ge 4s": 2, "the rest": 12}, "states_at_the_fermi_level_per_eV_per_atom_of_its_element": {"Ca 3d": 0.33, "Au 5d": 0.093, "Ga 4s": 0.057, "Ga 4p": 0.42, "Ge 4s": 0.073, "Ge 4p": 0.25}}, "structure": {"cell": {"a": 4.284, "c": 10.977}, "sites": [["Ca", "2g", 0, 0.5, 0.2501], ["Au", "1a", 0, 0, 0], ["Au", "2g", 0, 0.5, 0.6351], ["Ga", "1c", 0.5, 0.5, 0.5], ["Ga", "1d", 0, 0, 0.5], ["Ga", "2g", 0, 0.5, 0.8622], ["Ge", "1b", 0.5, 0.5, 0]], "relaxed_in": "r²SCAN", "starting_structure": "a calculated one from the Alexandria database"}, "ground_state": {"method": "r²SCAN", "program": "our DFT code", "energy_above_hull_meV_per_atom": 23, "magnetic_order": "none"}, "notes_on_the_results": {"notes": ["Within 1.5 eV of the Fermi level the density of states, per eV and atom and averaged over about 0.1 eV, is highest (0.43) at −0.45 eV. Within 1.5 eV of the Fermi level it is lowest (0.19) at the upper end of that range."]}, "run_times": {"this_property": ["Our DFT code, r²SCAN single point with density of states, 2 runs (10 atoms, 256 k-points, 1,350-point k-mesh for the density of states): 29 s each on 16 vCPUs (AMD EPYC).", "Of these, the runs added for the analysis of the shells (methods run: r²SCAN) used 7.7 vCPU-minutes.", "Of these, the runs added for the analysis of the Fermi level (methods run: r²SCAN) used 7.7 vCPU-minutes.", "A calculation may also rest on runs that weren't added for it."]}}